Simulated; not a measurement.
{"formula": "Mg2Sn", "space_group": "Fm-3m", "property": "the elastic constants, and the bulk, shear and Young's moduli, in a hybrid", "method": {"name": "small strains in a hybrid, starting from the crystal as relaxed in B3LYP", "program": "dft", "run_in": "B3LYP", "as_run": ["The DFT code strained the relaxed crystal in B3LYP. Its stresses aren't corrected for its coarse k-mesh, since r²SCAN's gap is so narrow that a strain may close it."], "in_general": "The crystal is strained slightly along each independent direction, in the hybrid that relaxed it and its own magnetic order. Each cell's atoms are relaxed on a coarse k-mesh, and r²SCAN's change of stress on a fine one corrects for that, except in a magnetic or correlated insulator, or where a strain nearly closes r²SCAN's gap. The moduli are Hill's means at 0 K. The DFT code relaxes the crystal and each strained cell's atoms, and gives the stresses. Our own scripts combine them and fit the constants."}, "caution": "Some of these results are doubtful; see the notes after them.", "values": {"bulk_modulus_in_GPa": 43, "shear_modulus_in_GPa": 34, "Young's_modulus_in_GPa": 80}, "structure": {"cell": {"a": 6.804}, "sites": [["Mg", "8c", 0.25, 0.25, 0.25], ["Sn", "4a", 0, 0, 0]], "relaxed_in": "B3LYP", "starting_structure": "a measured one from the Crystallography Open Database"}, "notes_on_the_results": {"notes": ["The DFT code strained the relaxed crystal in B3LYP. Its stresses aren't corrected for its coarse k-mesh, since r²SCAN's gap is so narrow that a strain may close it.", "Elastic constants in GPa (atoms relaxed under strains of about 1%): C₁₁ = 83.5, C₁₂ = 22.7, C₄₄ = 35.9.", "A polycrystal, by Hill's mean: bulk modulus 42.9 GPa, shear modulus 33.6 GPa, Young's modulus 80.0 GPa, Poisson's ratio 0.19."]}, "run_times": {"this_calculation": ["B3LYP relaxation in a fixed cell for the elastic constants, 3 runs (3 atoms, 5×5×5 k-mesh): from 4 s (1 step) to 27 s (3 steps) on 16 vCPUs, summing to 55 s."]}}